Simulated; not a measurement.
{"formula": "TaVSn", "space_group": "I4mm", "property": "magnetic ground state among collinear orders", "method": {"name": "r²SCAN", "program": "dft", "known_error": "On metals of V to Ni other than oxides and halides in our tests, it told rightly whether a magnet has a net moment or is an antiferromagnet in 82 of 96, made strong magnets' net moments 14% too large on average, and gave moments to 13 of 22 that have no magnetic order. Its competing phases and elements may have used any of our builds. Put on one zero, their energies agreed within 0.13 meV per atom in nine of ten, but about one magnetic run in fifty ended in another state."}, "notes": ["The moments are spins alone, and a site's is that within a sphere whose radius is about 0.4 of its atom's shortest bond.", "The values with spin–orbit coupling rest on a further run, with no atom moved and the spins started along c. All the others leave it out.", "r²SCAN puts grey tin, the reference for Sn, about 0.1 eV per atom too far below white tin, the metal (against the real difference in Mehl et al., arXiv:2010.07168). So a metal's formation energy can be about 0.1 eV too high for each Sn atom, as our fit to measured intermetallics also finds, with a wide scatter. That changes its energy above the hull only where elemental Sn is a competing phase.", "Plain r²SCAN's moments in the antiferromagnetic metals that we tested were about right where the measured ones are large, but 1 to 2 μB too high where those are about 2 μB or less. Plain r²SCAN also gives moments, small or large, to many metals that have no magnetic order."], "caution": "Some of these results are doubtful; see the notes after them.", "structure": {"cell": {"a": 3.408, "c": 8.987}, "sites": [["Ta", "2a", 0, 0, 0], ["V", "2a", 0, 0, 0.3566], ["Sn", "2a", 0, 0, 0.6831]], "relaxed_in": "r²SCAN", "starting_structure": "a calculated one from the Alexandria database"}, "values": {"magnetic_order": "antiferromagnetic", "kind_of_order_is_decided_in_this_method": false, "net_moment_μB_per_formula_unit": 0.0, "site_moments_μB": {"Ta": [0.06, -0.06], "V": [0.39, -0.39]}, "with_spin_orbit": {"sizes_of_spin_moments_μB": {"V": 0.23}}, "without_it_on_the_same_k_points": {"sizes_of_spin_moments_μB": {"V": 0.19}}, "list_of_orders": [{"order": "the ground state's order (spins opposed in all of the V–V pairs at 5.10 Å)", "energy_meV_per_magnetic_atom": -3.5}, {"order": "parallel spins", "energy_meV_per_magnetic_atom": 0}]}, "ground_state": {"method": "r²SCAN", "program": "dft", "energy_above_hull_meV_per_atom": 94}, "notes_on_the_results": {"notes": ["By their coarse meshes of k-points, the list's energies can be several meV off.", "The magnetic order is undecided, since the lowest states are too close to rank with confidence. The values are for one of them. Spins are parallel out to 4.82 Å, and opposed in all of the V–V pairs at 5.10 Å and in none at 6.82 Å. The spins form alternating (001) layers, 4.5 Å apart. DFT often gives a metal weak moments that the real one lacks, so this one's may not be real.", "This is the lowest state found from five collinear starts. The list's distances and energies, per V, are from rougher runs with fewer k-points, on the structure relaxed from parallel spins. With the full k-points, and relaxed only where that promised a gain, this state lies 1.5 meV per V below parallel spins. Relaxing this order promised next to no gain, so its structure is the one to which the parallel start relaxed."]}}